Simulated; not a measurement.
{"formula": "PdAs2O6", "space_group": "Pmna", "property": "band gap", "method": {"name": "HSE06, without phonons or spin–orbit coupling, but for the values that name the coupling", "program": "dft", "known_error": "We have no test on such crystals, and in our tests on nine compounds of Pd, Pt or Ir without moments, none an oxide, fluoride or chloride, HSE06 missed the measured gap by 0.3 eV on average, either way."}, "notes": ["If this gap lies between the filled and the empty d levels of Pd, excitations within that shell can absorb light far below it.", "HSE06's band edges were sought on its k-mesh, at points where the ground state's bands lie at or near their edges, and where its own levels pointed to a narrower gap. So a place that symmetry doesn't fix is usually taken from those bands, and is only rough.", "Coordinates of k are in the reciprocal axes of the conventional cell."], "structure": {"cell": {"a": 13.093, "b": 4.559, "c": 4.506}, "sites": [["Pd", "2a", 0, 0, 0], ["As", "4f", 0.1685, 0.5, 0], ["O", "4g", 0.25, 0.3227, 0.25], ["O", "8i", 0.108, 0.2452, 0.8042]], "relaxed_in": "r²SCAN", "starting_structure": "a guess, made by putting other elements into another crystal's structure, and relaxing or resizing it with learned potentials"}, "values": {"band_gap_eV": 3.72, "gap_type": "indirect", "valence_top_at": "zone-boundary point k = (0.5, 0.5, 0.5)", "conduction_bottom_at": "near k = (0, 0.38, 0)", "least_direct_gap_eV": 3.77, "least_direct_gap_at": "zone-boundary point k = (0, 0.5, 0)", "band_gap_with_spin_orbit_eV": 3.69}, "ground_state": {"method": "r²SCAN", "program": "dft", "energy_above_hull_meV_per_atom": 62, "band_gap_eV": 2.1, "magnetic_order": "none"}, "notes_on_the_results": {"notes": ["The gap with spin–orbit coupling is HSE06's, less the 0.03 eV that the coupling takes from the gap in r²SCAN on this structure.", "The remaining notes are on the crystal's structure and ground state.", "The crystal lies 62 meV per atom above another structure of this formula, one from the Materials Project in space group P-31m."]}, "run_times": {"this_property": ["HSE06 single point with band energies (18 atoms, 36 k-points, bands at 6 k-points): 18 s on 16 vCPUs (AMD EPYC).", "r²SCAN+SOC single point with band energies (18 atoms, 32 k-points, with a search for the band edges over many further k-points): 14 s on 16 vCPUs (AMD EPYC).", "Together these used 8.5 vCPU-minutes.", "Of these, the runs added for a study of the band edges with spin–orbit coupling (methods run: r²SCAN+SOC) used 3.7 vCPU-minutes.", "A calculation may also rest on runs that weren't added for it."]}}